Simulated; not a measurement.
{"formula": "SiO2", "space_group": "I-43m", "property": "Raman spectrum", "method": {"name": "harmonic modes at Γ, from force constants, Born charges and Raman tensors by perturbation theory in r²SCAN, with Placzek's formula for a powder's areas at 532 nm and 300 K, off resonance", "program": "The DFT code, with our own scripts for the modes, their symmetries and their areas", "known_error": "In our tests on 40 insulators, half of 110 measured Raman lines were met within 1.4%, and nine in ten within 7%; the line of largest area was the one that is measured strongest in 8 of 10 crystals (whose spectra we took from memory), and no efficiency was set against a measured one."}, "notes": ["Strongest means of largest area. Widths aren't calculated, and a narrow line may stand taller.", "Only a few kinds of bond are examined in naming a mode's motion, so it may also stretch others.", "Stability away from Γ wasn't calculated.", "The remaining notes are on the crystal's structure and ground state.", "The gap in r²SCAN is typically 20 to 30% too narrow, by our tests."], "caution": "Some of these results are doubtful; see the notes after them.", "structure": {"cell": {"a": 8.774}, "sites": [["Si", "12d", 0.25, 0.5, 0], ["O", "24g", 0.1452, 0.1452, 0.4597]], "relaxed_in": "r²SCAN", "starting_structure": "a calculated one from the Materials Project"}, "values": {"lines_allowed_by_symmetry": 13, "strongest_line_cm-1": 193, "strongest_line_percent_of_area": 51, "strongest_line_efficiency_1e-9_per_cm_per_sr": 18, "total_efficiency_1e-9_per_cm_per_sr": 36, "lines": [{"frequency_cm-1": 91, "symmetry": "T2", "area_percent_of_strongest": 3, "kinetic_energy_and_motion": "O 91%"}, {"frequency_cm-1": 193, "symmetry": "A1", "area_percent_of_strongest": 100, "kinetic_energy_and_motion": "O 100%"}, {"frequency_cm-1": 309, "symmetry": "T2", "area_percent_of_strongest": 8, "kinetic_energy_and_motion": "O 99%"}, {"frequency_cm-1": 316, "symmetry": "E", "area_percent_of_strongest": 1, "kinetic_energy_and_motion": "O 94%"}, {"frequency_cm-1": 364, "symmetry": "T2", "area_percent_of_strongest": "<1", "kinetic_energy_and_motion": "O 89%"}, {"frequency_cm-1": 446, "symmetry": "T2", "area_percent_of_strongest": "<1", "kinetic_energy_and_motion": "O 63%, Si 37%"}, {"frequency_cm-1": 460, "symmetry": "A1", "area_percent_of_strongest": 73, "kinetic_energy_and_motion": "O 100%"}, {"frequency_cm-1": 477, "symmetry": "E", "area_percent_of_strongest": 5, "kinetic_energy_and_motion": "O 100%"}, {"frequency_cm-1": 689, "symmetry": "E", "area_percent_of_strongest": "<1", "kinetic_energy_and_motion": "Si 78%, O 22%"}, {"frequency_cm-1": 793, "symmetry": "T2", "area_percent_of_strongest": "<1", "kinetic_energy_and_motion": "Si 89%"}, {"frequency_cm-1": 809, "symmetry": "T2", "area_percent_of_strongest": 3, "kinetic_energy_and_motion": "Si 83%, O 17%"}, {"frequency_cm-1": 1093, "symmetry": "T2", "area_percent_of_strongest": 1, "kinetic_energy_and_motion": "O 76%, Si 24%; stretches Si–O"}, {"frequency_cm-1": 1196, "symmetry": "E", "area_percent_of_strongest": 3, "kinetic_energy_and_motion": "O 84%, Si 16%; stretches Si–O"}], "optical_modes_by_where_symmetry_allows_them": {"Raman": "2A1 + 4E", "Raman and infrared": "7T2", "neither Raman nor infrared": "2A2 + 6T1"}, "mean_electronic_permittivity": 1.88}, "measured": ["Measured on SiO2 (phase not stated): electronic permittivity 2.3 (from n squared).", "Measured on SiO2 (amorphous): electronic permittivity 2.15 (high-frequency dielectric constant).", "Measured on SiO2 (amorphous): electronic permittivity 2.13."], "ground_state": {"method": "r²SCAN", "program": "dft", "energy_above_hull_meV_per_atom": 16, "magnetic_order": "none"}, "notes_on_the_results": {"notes": ["The line at 460 cm⁻¹ is 73% as strong as the strongest, so the calculation's error could make them change places.", "Polar modes are given at their transverse frequencies, with only the Raman area that is scattered within about 15 cm⁻¹ of those. Their longitudinal and oblique waves scatter at other frequencies, up to 1230 cm⁻¹, and are left out of the lines, the total and the shares.", "The remaining notes are on the crystal's structure and ground state.", "The crystal lies 16 meV per atom above another structure of this formula, a measured one (COD 9005017) in space group P3_221."]}, "run_times": {"this_property": ["r²SCAN DFPT Γ-point phonons, permittivity and Born charges with their ground state (18 atoms, 3×3×3 k-mesh, further k-points of its own for the field's response): 17 s on 16 vCPUs (Intel Xeon).", "r²SCAN DFPT Raman tensors and χ⁽²⁾ with their ground state (18 atoms, 2×2×2 k-mesh, 3×3×3 k-mesh for the density and further k-points of its own for the field's response): 21 s on 16 vCPUs (Intel Xeon).", "Together these used 10 vCPU-minutes."]}}